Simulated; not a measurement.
{"formula": "LiV2(PO4)(P2O7)", "space_group": "C2", "property": "Bader charges", "method": {"name": "r²SCAN+U (U = 1 eV on V), with Bader's analysis of the density", "program": "our DFT code", "known_error": "In our tests on over 100 crystals, our DFT code's and VASP's mean charges of an element differed by 0.01 e in the median, and by about 0.3 e at most, in perchlorates, where our DFT code's match a calculation with all the electrons."}, "notes": ["Sites are numbered by element in the order of the structure's list, and are given only where an element's atoms differ by 0.05 e or more.", "A Bader charge is not an oxidation state: in a salt it's usually smaller, and in an alloy it also counts how the atoms share the space.", "Our own script averages the atoms' charges, and gives any maximum of the density on a bond between two like atoms of a non-metal or metalloid to those atoms.", "The remaining notes are on the crystal's structure and ground state.", "In our tests on oxides, the gap in r²SCAN with a U missed measured ones by 0.5 eV on average, and was about as often too wide as too narrow.", "r²SCAN+U can choose the wrong magnetic order, or give one to a crystal that really has none."], "caution": "The crystal's structure or ground state is in some doubt; see the notes after the results.", "structure": {"cell": {"a": 11.456, "b": 8.597, "c": 8.774, "beta": 114.49}, "sites": [["Li", "4c", 0.2451, 0.0075, 0.3337], ["V", "4c", 0.1239, 0.472, 0.2873], ["V", "4c", 0.1227, 0.996, 0.7947], ["P", "2a", 0, 0.1915, 0], ["P", "2b", 0, 0.2762, 0.5], ["P", "4c", 0.1117, 0.6726, 0.9628], ["P", "4c", 0.1164, 0.7958, 0.4695], ["O", "2a", 0, 0.7513, 0], ["O", "2b", 0, 0.7242, 0.5], ["O", "4c", 0.0524, 0.5657, 0.8132], ["O", "4c", 0.0685, 0.9012, 0.3175], ["O", "4c", 0.066, 0.1764, 0.6553], ["O", "4c", 0.0712, 0.2878, 0.1577], ["O", "4c", 0.1015, 0.0877, 0.9793], ["O", "4c", 0.1041, 0.382, 0.4837], ["O", "4c", 0.1863, 0.8049, 0.9348], ["O", "4c", 0.192, 0.655, 0.459], ["O", "4c", 0.1887, 0.5798, 0.1249], ["O", "4c", 0.1893, 0.8921, 0.629]], "relaxed_in": "r²SCAN+U (U = 1 eV on V)", "starting_structure": "a calculated one from the Materials Project"}, "values": {"mean_charges_e": {"Li": 0.94, "V": 2.05, "P": 3.89, "O": -1.52}, "charges_of_unlike_sites_e": {"O1": -1.61, "O2": -1.62, "O3": -1.52, "O4": -1.56, "O5": -1.49, "O6": -1.48, "O7": -1.48, "O8": -1.52, "O9": -1.5, "O10": -1.54, "O11": -1.5, "O12": -1.52}, "mean_basin_volumes_Å3": {"Li": 4.4, "V": 8.1, "P": 2.7, "O": 15.1}}, "ground_state": {"method": "r²SCAN+U", "program": "our DFT code", "energy_above_hull_meV_per_atom": 41, "magnetic_order": "ferromagnetic", "kind_of_order_is_decided_in_this_method": false}, "notes_on_the_results": {"notes": ["The remaining notes are on the crystal's structure and ground state.", "The crystal's relaxation moved far from the starting structure.", "The magnetic order is undecided, since the lowest states are too close to rank with confidence.", "The gap depends on the order: in r²SCAN+U and on the same k-points, another state, with opposed spins and no net moment, has a gap that is 0.17 eV wider."]}, "run_times": {"this_property": ["Our DFT code, r²SCAN+U single point with Bader charges (34 atoms, 144 k-points, spin-polarised): 3.3 min on 16 vCPUs (Intel Xeon)."]}}